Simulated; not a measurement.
{"formula": "K2PbZn2S4", "space_group": "C2/m", "property": "spin–orbit splittings at the band edges", "method": {"name": "r²SCAN with spin–orbit coupling", "program": "dft", "known_error": "In our tests on 11 semiconductors with no atom heavier than tellurium, r²SCAN's split-off energies were typically 5% under the measured ones (in Carrier and Wei, arXiv:cond-mat/0403409), while its gaps are usually too narrow, and its spin splittings have had only one test against measurement (Sakano et al., arXiv:1205.3005)."}, "notes": ["The bands, and so the gap, were made self-consistent with spin–orbit coupling, with no atom moved.", "The crystal has an inversion, which with time reversal keeps every level twofold, so no band's spins are split.", "Coordinates of k are in the reciprocal axes of the conventional cell.", "The remaining notes are on the crystal's structure and ground state.", "Without spin–orbit coupling, the gap in r²SCAN+rVV10 of a compound of Pb, Bi or Po can be far wider than the real one, as it is in PbTe and Bi₂Te₃.", "With spin–orbit coupling a gap in r²SCAN+rVV10 is usually too narrow, so it needn't be nearer the real one than the gap without."], "structure": {"cell": {"a": 15.568, "b": 3.975, "c": 7.662, "beta": 111.69}, "sites": [["K", "4i", 0.124, 0, 0.537], ["Pb", "2a", 0, 0, 0], ["Zn", "4i", 0.3268, 0, 0.0237], ["S", "4i", 0.2115, 0, 0.1704], ["S", "4i", 0.4702, 0, 0.2504]], "relaxed_in": "r²SCAN+rVV10", "starting_structure": "a calculated one from the Alexandria database"}, "values": {"r²SCAN_gap_without_the_coupling_eV": 1.86, "r²SCAN_gap_with_the_coupling_eV": 1.65, "valence_top_at": "near k = (0.99, 0.16, −0.5)", "conduction_bottom_at": "zone-boundary point k = (0, 0, 0.5)", "valence_spin_splitting_meV": 0, "valence_spin_splitting_coefficient_α_eV_Å": 0, "conduction_spin_splitting_meV": 0, "conduction_spin_splitting_coefficient_α_eV_Å": 0}, "ground_state": {"method": "r²SCAN+rVV10", "program": "dft", "energy_above_hull_meV_per_atom": 30, "magnetic_order": "none"}, "notes_on_the_results": {"notes": ["Without the coupling, neither edge is a threefold level that lies clear of the other bands, so no split-off energy is given."]}, "run_times": {"this_property": ["r²SCAN single point, 2 runs (9 atoms): 9 s (48 k-points) and 18 s (200 k-points) on 4 vCPUs (Intel Xeon).", "r²SCAN single point with band energies, 3 runs (9 atoms, 48 k-points): from 10 s (bands at 22 k-points) to 18 s (bands at 88 k-points) on 4 vCPUs (Intel Xeon), summing to 39 s.", "r²SCAN+SOC single point with band energies (9 atoms, 48 k-points, with a search for the band edges over many further k-points): 19 s on 16 vCPUs (AMD EPYC).", "Together these used 9.5 vCPU-minutes."]}}